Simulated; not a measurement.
{"formula": "La2HfO5", "space_group": "Cmcm", "property": "infrared spectrum", "method": {"name": "r²SCAN, from the harmonic vibrations at Γ and the Born charges", "program": "dft", "known_error": "In our tests of r²SCAN on 200 measured infrared and Raman lines of 41 crystals, half of the frequencies were within 1.6% and nine in ten within 7%, soft ones worst, but no intensity was compared with a measurement."}, "notes": ["By symmetry, the optical modes are 8Ag + 5B1g + 3B2g + 8B3g, seen in Raman spectra alone; 7B1u + 7B2u + 4B3u, seen in infrared spectra alone; and 3Au, seen in neither.", "Only a few kinds of bond are examined in naming a mode's motion, so it may also stretch others.", "The lines are at their harmonic, transverse frequencies. Stability away from Γ wasn't calculated. Intensities are areas, averaged over directions and for a mole of the formula as it's written. A relative one has the largest as 100, and is null where symmetry forbids the line. Brackets give the direction of the field that is absorbed. Only the main shares of the kinetic energy are given.", "The values leave out spin–orbit coupling.", "The remaining notes are on the crystal's structure and ground state.", "The gap in r²SCAN is typically 20 to 30% too narrow, by our tests."], "caution": "The crystal's structure or ground state is in some doubt; see the notes after the results.", "structure": {"cell": {"a": 4.194, "b": 12.028, "c": 11.141}, "sites": [["La", "8f", 0, 0.1386, 0.0719], ["Hf", "4c", 0, 0.8311, 0.25], ["O", "4c", 0, 0.2839, 0.25], ["O", "8f", 0, 0.0504, 0.6204], ["O", "8f", 0, 0.2807, 0.5966]], "relaxed_in": "r²SCAN", "starting_structure": "a calculated one from the Materials Project"}, "values": {"infrared_active_lines": 18, "strongest_line_cm-1": 326, "its_intensity_km_per_mol": 2279, "total_intensity_km_per_mol": 8192, "highest_polar_longitudinal_frequency_cm-1": 719, "lines": [{"frequency_cm-1": 53, "symmetry": "B1g", "relative_intensity": null, "raman_active": true, "kinetic_energy": "Hf 79%"}, {"frequency_cm-1": 76, "symmetry": "B1u (∥ c)", "relative_intensity": 0, "raman_active": false, "kinetic_energy": "La 82%, O 18%"}, {"frequency_cm-1": 84, "symmetry": "Au", "relative_intensity": null, "raman_active": false, "kinetic_energy": "La 93%"}, {"frequency_cm-1": 87, "symmetry": "B3u (∥ a)", "relative_intensity": 3, "raman_active": false, "kinetic_energy": "Hf 62%, La 34%"}, {"frequency_cm-1": 91, "symmetry": "Ag", "relative_intensity": null, "raman_active": true, "kinetic_energy": "Hf 69%, La 20%"}, {"frequency_cm-1": 102, "symmetry": "B2g", "relative_intensity": null, "raman_active": true, "kinetic_energy": "La 55%, O 45%"}, {"frequency_cm-1": 103, "symmetry": "B3g", "relative_intensity": null, "raman_active": true, "kinetic_energy": "La 71%, Hf 25%"}, {"frequency_cm-1": 111, "symmetry": "B1g", "relative_intensity": null, "raman_active": true, "kinetic_energy": "La 81%"}, {"frequency_cm-1": 135, "symmetry": "B2g", "relative_intensity": null, "raman_active": true, "kinetic_energy": "O 58%, La 42%"}, {"frequency_cm-1": 145, "symmetry": "B2u (∥ b)", "relative_intensity": 0, "raman_active": false, "kinetic_energy": "La 90%"}, {"frequency_cm-1": 146, "symmetry": "Ag", "relative_intensity": null, "raman_active": true, "kinetic_energy": "La 99%"}, {"frequency_cm-1": 152, "symmetry": "B3g", "relative_intensity": null, "raman_active": true, "kinetic_energy": "Hf 55%, La 28%, O 17%"}, {"frequency_cm-1": 152, "symmetry": "Au", "relative_intensity": null, "raman_active": false, "kinetic_energy": "O 99%"}, {"frequency_cm-1": 164, "symmetry": "B2u (∥ b)", "relative_intensity": 3, "raman_active": false, "kinetic_energy": "Hf 50%, La 41%"}, {"frequency_cm-1": 179, "symmetry": "B1g", "relative_intensity": null, "raman_active": true, "kinetic_energy": "O 90%"}, {"frequency_cm-1": 180, "symmetry": "B1u (∥ c)", "relative_intensity": 12, "raman_active": false, "kinetic_energy": "La 46%, Hf 35%, O 19%"}, {"frequency_cm-1": 189, "symmetry": "B3g", "relative_intensity": null, "raman_active": true, "kinetic_energy": "La 82%"}, {"frequency_cm-1": 200, "symmetry": "B3u (∥ a)", "relative_intensity": 7, "raman_active": false, "kinetic_energy": "O 94%"}, {"frequency_cm-1": 215, "symmetry": "B1u (∥ c)", "relative_intensity": 3, "raman_active": false, "kinetic_energy": "O 79%"}, {"frequency_cm-1": 220, "symmetry": "Ag", "relative_intensity": null, "raman_active": true, "kinetic_energy": "La 65%, O 24%"}, {"frequency_cm-1": 253, "symmetry": "B2u (∥ b)", "relative_intensity": 12, "raman_active": false, "kinetic_energy": "O 93%"}, {"frequency_cm-1": 271, "symmetry": "B1u (∥ c)", "relative_intensity": 79, "raman_active": false, "kinetic_energy": "O 74%, Hf 23%"}, {"frequency_cm-1": 282, "symmetry": "B3g", "relative_intensity": null, "raman_active": true, "kinetic_energy": "O 84%, La 16%"}, {"frequency_cm-1": 287, "symmetry": "Ag", "relative_intensity": null, "raman_active": true, "kinetic_energy": "O 80%, La 15%"}, {"frequency_cm-1": 311, "symmetry": "B3g", "relative_intensity": null, "raman_active": true, "kinetic_energy": "O 99%"}, {"frequency_cm-1": 326, "symmetry": "B3u (∥ a)", "relative_intensity": 100, "raman_active": false, "kinetic_energy": "O 89%", "motion": "stretches Hf–O"}, {"frequency_cm-1": 330, "symmetry": "B1g", "relative_intensity": null, "raman_active": true, "kinetic_energy": "O 93%", "motion": "stretches Hf–O"}, {"frequency_cm-1": 333, "symmetry": "B2u (∥ b)", "relative_intensity": 57, "raman_active": false, "kinetic_energy": "O 83%, Hf 15%"}, {"frequency_cm-1": 338, "symmetry": "Ag", "relative_intensity": null, "raman_active": true, "kinetic_energy": "O 86%"}, {"frequency_cm-1": 374, "symmetry": "B1u (∥ c)", "relative_intensity": 9, "raman_active": false, "kinetic_energy": "O 97%"}, {"frequency_cm-1": 377, "symmetry": "Ag", "relative_intensity": null, "raman_active": true, "kinetic_energy": "O 100%"}, {"frequency_cm-1": 396, "symmetry": "B2u (∥ b)", "relative_intensity": 40, "raman_active": false, "kinetic_energy": "O 96%", "motion": "stretches Hf–O"}, {"frequency_cm-1": 404, "symmetry": "B3g", "relative_intensity": null, "raman_active": true, "kinetic_energy": "O 91%"}, {"frequency_cm-1": 429, "symmetry": "Ag", "relative_intensity": null, "raman_active": true, "kinetic_energy": "O 99%"}, {"frequency_cm-1": 432, "symmetry": "Au", "relative_intensity": null, "raman_active": false, "kinetic_energy": "O 94%"}, {"frequency_cm-1": 445, "symmetry": "B2g", "relative_intensity": null, "raman_active": true, "kinetic_energy": "O 97%"}, {"frequency_cm-1": 447, "symmetry": "B3g", "relative_intensity": null, "raman_active": true, "kinetic_energy": "O 99%", "motion": "stretches Hf–O"}, {"frequency_cm-1": 465, "symmetry": "B1u (∥ c)", "relative_intensity": 2, "raman_active": false, "kinetic_energy": "O 98%", "motion": "stretches Hf–O"}, {"frequency_cm-1": 483, "symmetry": "B3u (∥ a)", "relative_intensity": 6, "raman_active": false, "kinetic_energy": "O 98%", "motion": "stretches Hf–O"}, {"frequency_cm-1": 491, "symmetry": "B1g", "relative_intensity": null, "raman_active": true, "kinetic_energy": "O 99%", "motion": "stretches Hf–O"}, {"frequency_cm-1": 517, "symmetry": "B2u (∥ b)", "relative_intensity": 0, "raman_active": false, "kinetic_energy": "O 96%"}, {"frequency_cm-1": 541, "symmetry": "B1u (∥ c)", "relative_intensity": 13, "raman_active": false, "kinetic_energy": "O 99%", "motion": "stretches Hf–O"}, {"frequency_cm-1": 630, "symmetry": "B3g", "relative_intensity": null, "raman_active": true, "kinetic_energy": "O 94%", "motion": "stretches Hf–O"}, {"frequency_cm-1": 667, "symmetry": "B2u (∥ b)", "relative_intensity": 13, "raman_active": false, "kinetic_energy": "O 98%", "motion": "stretches Hf–O"}, {"frequency_cm-1": 668, "symmetry": "Ag", "relative_intensity": null, "raman_active": true, "kinetic_energy": "O 99%", "motion": "stretches Hf–O"}]}, "ground_state": {"method": "r²SCAN", "program": "dft", "energy_above_hull_meV_per_atom": 107, "magnetic_order": "none"}, "notes_on_the_results": {"notes": ["The Born charges, as means over directions and each element's atoms, are 3.97 for La, 5.07 for Hf and −2.60 for O. A line's dipole needn't follow from the mean Born charges, since their principal values run from −4.20 to −0.99 for O.", "The remaining notes are on the crystal's structure and ground state.", "Another structure of this formula, one from the Materials Project in space group Pnma, lies 80 meV per atom below the crystal."]}, "run_times": {"this_property": ["r²SCAN DFPT Γ-point phonons, permittivity and Born charges with their ground state (16 atoms, 40 k-points, further k-points of its own for the field's response): 70 s on 16 vCPUs (Intel Xeon)."]}}